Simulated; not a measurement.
{"formula": "CaTiTeO6", "space_group": "P312", "property": "electric field gradients and quadrupole couplings", "method": {"name": "r²SCAN", "program": "dft", "known_error": "In our tests on 74 crystals, 83 quadrupole couplings of various elements lay typically 10% from the measured ones, and within 25% four times in five, though small ones can be far off."}, "notes": ["The gradients are for atoms at rest. Vzz is the tensor's principal value of largest size. A coupling is the size of eQVzz/h, for the isotope's tabulated quadrupole moment Q (Stone, IAEA, INDC(NDS)-0833, 2021).", "Spin–orbit coupling is left out, which can move the gradients at and beside Te. In our tests it moved some heavy elements' by next to nothing, and Bi's in Bi₂Se₃ by over half.", "The remaining notes are on the crystal's structure and ground state.", "In a wide-gap oxide of Ti, V, Nb, Ta, Mo or W, the gap in r²SCAN is typically 0 to 15% below the measured edge of absorption, by our tests."], "values": {"sites": {"Ca": {"Vzz_1e21_V_per_m2": -0.74, "asymmetry": 0.0, "isotope": "43Ca", "quadrupole_coupling_size_MHz": 0.729, "highest_NQR_line_MHz": 0.156}, "Ti": {"Vzz_1e21_V_per_m2": 2.19, "asymmetry": 0.0, "Vzz_axis": "along c", "isotope": "49Ti", "quadrupole_coupling_size_MHz": 13.1, "highest_NQR_line_MHz": 2.8}, "Te": {"Vzz_1e21_V_per_m2": 1.4, "asymmetry": 0.0}, "O": {"Vzz_1e21_V_per_m2": 9.15, "asymmetry": 0.3, "isotope": "17O", "quadrupole_coupling_size_MHz": 5.66, "highest_NQR_line_MHz": 1.67}}}, "structure": {"cell": {"a": 5.16, "c": 5.007}, "sites": [["Ca", "1a", 0, 0, 0], ["Ti", "1d", "1/3", "2/3", 0.5], ["Te", "1f", "2/3", "1/3", 0.5], ["O", "6l", 0.3758, 0.0061, 0.7131]], "relaxed_in": "r²SCAN", "starting_structure": "a calculated one, made by putting other elements into a structure from the Materials Project or the Crystallography Open Database and relaxing it with the learned potential PET-OMat"}, "ground_state": {"method": "r²SCAN", "program": "dft", "energy_above_hull_meV_per_atom": 0, "magnetic_order": "none"}, "run_times": {"this_property": ["r²SCAN single point with electric field gradients (9 atoms, 392 k-points): 12 s on 4 vCPUs (AMD EPYC)."]}}